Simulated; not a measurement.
{"formula": "C24H32Cl2N8O2Pt", "space_group": "P-1", "property": "band gap", "method": {"name": "HSE06, without phonons or spin–orbit coupling, but for the values that name the coupling", "program": "dft", "known_error": ""}, "notes": ["If this gap lies between the filled and the empty d levels of Pt, excitations within that shell can absorb light far below it.", "The change that spin–orbit coupling makes to the gap is from HSE06 made self-consistent with it.", "Coordinates of k are in the reciprocal axes of the conventional cell."], "structure": {"cell": {"a": 7.989, "b": 8.459, "c": 10.524, "alpha": 96.96, "beta": 103.78, "gamma": 99.81}, "sites": [["N", "2i", 0.1513, 0.864, 0.099], ["N", "2i", 0.299, 0.261, 0.3229], ["N", "2i", 0.3415, 0.7169, 0.2635], ["N", "2i", 0.3512, 0.3119, 0.4524], ["H", "2i", 0.0056, 0.9483, 0.6601], ["H", "2i", 0.046, 0.4283, 0.1363], ["H", "2i", 0.0772, 0.3093, 0.4998], ["H", "2i", 0.0703, 0.5322, 0.7424], ["H", "2i", 0.1206, 0.4571, 0.8936], ["H", "2i", 0.153, 0.5771, 0.4202], ["H", "2i", 0.1688, 0.8718, 0.1988], ["H", "2i", 0.1831, 0.8181, 0.86], ["H", "2i", 0.1946, 0.3021, 0.2744], ["H", "2i", 0.3179, 0.0905, 0.7415], ["H", "2i", 0.3492, 0.704, 0.8981], ["H", "2i", 0.328, 0.3499, 0.7645], ["H", "2i", 0.3392, 0.4861, 0.6495], ["H", "2i", 0.382, 0.2299, 0.2689], ["H", "2i", 0.4982, 0.5229, 0.8073], ["H", "2i", 0.4562, 0.0131, 0.348], ["Pt", "1a", 0, 0, 0], ["C", "2i", 0.0596, 0.7536, 0.5346], ["C", "2i", 0.0825, 0.5597, 0.8486], ["C", "2i", 0.1059, 0.8992, 0.6243], ["C", "2i", 0.188, 0.6907, 0.4892], ["C", "2i", 0.2194, 0.7177, 0.9086], ["C", "2i", 0.2319, 0.7621, 0.0517], ["C", "2i", 0.2809, 0.9803, 0.6685], ["C", "2i", 0.3642, 0.7733, 0.5305], ["C", "2i", 0.4092, 0.9186, 0.6211], ["C", "2i", 0.4167, 0.4304, 0.7241], ["C", "2i", 0.4682, 0.6621, 0.3338], ["C", "2i", 0.4977, 0.7061, 0.4772], ["O", "2i", 0.3331, 0.6783, 0.1262], ["Cl", "2i", 0.2495, 0.1861, 1.001]], "relaxed_in": "r²SCAN+rVV10", "starting_structure": "a measured one from the Crystallography Open Database"}, "values": {"band_gap_eV": 3.49, "gap_type": "indirect", "valence_top_at": "zone-boundary point k = (−0.5, 0.5, 0.5)", "conduction_bottom_at": "zone-boundary point k = (0.5, 0, −0.5)", "least_direct_gap_eV": 3.58, "least_direct_gap_at": "zone-boundary point k = (0.5, 0, 0)", "band_gap_with_spin_orbit_eV": 3.4, "least_direct_gap_with_spin_orbit_eV": 3.46}, "ground_state": {"method": "r²SCAN+rVV10", "program": "dft", "energy_above_hull_meV_per_atom": 264, "band_gap_eV": 2.56, "band_gap_with_spin_orbit_eV": 2.38, "magnetic_order": "none"}, "run_times": {"this_property": ["HSE06 single point with band energies, 2 runs (69 atoms): 45 s (8 k-points, bands at 3 k-points) and 76 s (18 k-points, bands at 8 k-points) on 32 vCPUs (Intel Xeon).", "HSE06+SOC single point with band energies (69 atoms, 8 k-points, bands at 3 k-points): 5.2 min on 32 vCPUs (Intel Xeon).", "Together these used 3.8 vCPU-hours."]}}